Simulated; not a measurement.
{"formula": "LaNbO4", "space_group": "C2/c", "property": "the electronic and static permittivities, Born charges and optical vibrations at Γ", "method": {"name": "the dielectric response, starting from the crystal as relaxed in r²SCAN0", "program": "our DFT code", "run_in": "r²SCAN0", "as_run": ["Our DFT code calculated the response to a field and the vibrations at Γ by perturbation theory in r²SCAN0, for the relaxed crystal. The force constants come from a coarser k-mesh than usual, and are corrected by the change that r²SCAN shows between the two."], "by_quantity": ["birefringence: r²SCAN0, of the electrons alone, at long wavelengths; in size", "refractive index: r²SCAN0, of the electrons alone, at long wavelengths"], "in_general": "Perturbation theory gives the electronic permittivity and, except in most magnets, the Born charges. Where it can't take the ground state's functional, another stands in. Harmonic vibrations give the ions' part. Against measurements, r²SCAN's electronic permittivity was typically 5% off (HSE06's 2%), at worst 31% high or 66% low, and the top frequency 3%. Across 120 crystals, r²SCAN's static permittivity was typically 4% off below 20, and 21% above. Our DFT code gives the electrons' response and force constants. A repeat uses VASP. Our own scripts take slopes where runs give only forces or Berry phases, impose symmetry and sum rules, find the modes, and apply Gonze and Lee's formulas."}, "notes": ["Our DFT code calculated the response to a field and the vibrations at Γ by perturbation theory in r²SCAN0, for the relaxed crystal. The force constants come from a coarser k-mesh than usual, and are corrected by the change that r²SCAN shows between the two."], "values": {"electronic_permittivity": 4.0, "static_permittivity": 22.8, "refractive_index": 2.0, "birefringence": 0.085, "lowest_optical_vibration_at_Γ_in_cm⁻¹": 101, "highest_vibration_at_Γ_without_the_longitudinal_shift_in_cm⁻¹": 837, "highest_vibration_at_Γ_with_the_longitudinal_shift_in_cm⁻¹": 860}, "structure": {"cell": {"a": 7.33, "b": 11.49, "c": 5.191, "beta": 130.96}, "sites": [["La", "4e", 0, 0.1296, 0.25], ["Nb", "4e", 0, 0.6042, 0.25], ["O", "8f", 0.1481, 0.2961, 0.6604], ["O", "8f", 0.2359, 0.467, 0.1822]], "relaxed_in": "r²SCAN0", "starting_structure": "a measured one from the Crystallography Open Database"}, "notes_on_the_results": {"notes": ["Electronic permittivity ε∞, with the ions held: 3.85 along b, and from 3.95 to 4.20 in the plane of a and c, with a mean of 4.00. Well below the gap and above the vibrations, the mean gives a refractive index of 2.000, and the birefringence is 0.085.", "Born charges in e, as means over directions: La +4.46, Nb +5.44 (principal values +4.81, +5.17 and +6.34), O1 −2.46 (principal values −4.24, −1.94 and −1.20), O2 −2.49 (principal values −3.85, −1.86 and −1.76).", "Static permittivity, with the ions free and the cell held: 12.9 along b, and from 14.5 to 40.9 in the plane of a and c, with a mean of 22.8. Of the 18.8 that the ions add to the mean, 10.1 comes from the vibration at 101 cm⁻¹ (kinetic energy 86% O) and 1.58 from that at 166 cm⁻¹ (75% O and 22% La). The polar vibrations' mean frequency, weighted by what each adds and taken over inverse squares, is 127 cm⁻¹.", "Optical vibrations at Γ, without the longitudinal shift, run from 101 to 837 cm⁻¹, and number 33. The lowest one's kinetic energy is 86% O, and the highest one's 96% O. With the field that a long polar wave brings, the highest frequency in any direction is 860 cm⁻¹, and that vibration's kinetic energy is 80% O and 19% Nb."]}, "run_times": {"this_calculation": ["Our DFT code, r²SCAN0 DFPT Γ-point phonons with their ground state (12 atoms, 36 k-points): 14 min on 16 vCPUs (AMD EPYC).", "Our DFT code, r²SCAN DFPT Γ-point phonons with their ground state, 2 runs (12 atoms): 11 s (36 k-points) and 18 s (60 k-points) on 16 vCPUs (AMD EPYC).", "Our DFT code, r²SCAN0 single point (12 atoms, 16 k-points): 24 s on 16 vCPUs (AMD EPYC).", "Our DFT code, r²SCAN0 DFPT permittivity and Born charges with their ground state, 2 runs (12 atoms): 2.9 min (16 k-points) and 5.0 min (60 k-points) on 16 vCPUs (AMD EPYC).", "Together these used 6.0 vCPU-hours."]}}